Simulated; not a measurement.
{"property": "migration barrier of a dopant or an impurity", "host": "TiO2", "host_structure": "rutile", "guest": "Cu", "defect": "interstitial Cu", "charge": 1, "unpaired_electrons": 0, "choice_of_charge": "A rough first look in r²SCAN tried the charges +2, +1 and 0, and set aside 0, for which it had no lowest form that held its carriers. This one was taken as the lowest of the rest over part of the gap. It needn't be the stable one at a given Fermi level.", "definition": "The highest point of the lowest path that was found on which the guest can travel without end in at least one direction, counted from the defect's lowest form (a form is a relaxed local minimum), at a fixed charge and spin. As for diffusion in equilibrium, the path needn't pass through that form, though a guest that starts there has to get out of it first. The guest may take a host atom's site while that atom stays beside it (within 3.3 Å for the lowest form, unless the path has a lower one, and about 4.5 Å on the way, or 0.3 Å more in the larger cell). It leaves out the energy to form the defect, and any trapping at others.", "method": "Plane-wave PAW DFT in our DFT code, on the host's r²SCAN lattice, with the supercell fixed and all atoms free. Forms were relaxed from many starts and joined by climbing-image elastic bands, in r²SCAN at 420 eV, in 72 sites with one mean-value k-point. The search then went on from its low forms and hops in 270 sites with one mean-value k-point. In all it took 53 relaxations and 32 bands in r²SCAN. r²SCAN's barrier is from single points on the deciding structures, at 520 eV with 2×2×2 k-points. HSE06's adds to each of those the change from r²SCAN to HSE06 in the 72-site cell, where both relaxed the forms and the bands. HSE06 had no search of its own. The barrier has no spin polarisation. Single points at 420 eV, with the searches' k-points, then tested the lowest form and the highest saddle against r²SCAN's triplet and, if that lay under 2.5 eV above, against a start with opposite spins. Warnings about magnetism can come from those. A charged cell has a uniform background, and no correction, which would nearly cancel in a barrier. There is no zero-point, thermal, spin–orbit or added dispersion term.", "known_errors": "Against measured barriers of interstitials, r²SCAN missed 13 in covalent semiconductors, mostly silicon, by 0.11 eV on average (at worst 0.75 too low); 5 of H, Li and He in TiO₂, SnO₂ and In₂O₃ by 0.42 eV on average (at worst 1.15 too low); and 10 loosely measured ones, most in nitrides, by 0.43 eV on average (at worst 1.15 too low). HSE06 did about as well. None was of a halogen or in HfO₂, ZrO₂ or Al₂O₃, and a measured barrier can include trapping or be along a harder direction. The search can miss a lower form or path. A second one, with other random starts and twice the effort, moved 3 of 97 barriers by over 0.1 eV. VASP, on the same structures, came within 0.02 eV of 18 r²SCAN barriers of closed-shell defects in hosts with a gap, on average, and 0.11 at worst.", "migration_barrier_eV": {"r2SCAN": 0.07, "HSE06": 0.08}, "r2SCAN_barrier_is_for_travel": "along [0 0 1]", "directions": {"about": "These are r²SCAN's as relaxed, and those by extent count from form A. Directions and planes are in the conventional cell, and stand for their equivalents, which together may span more dimensions than one path does. All but the lowest had a lighter search, and so are upper bounds.", "r2SCAN_barriers_by_extent_of_travel_eV": {"along [0 0 1]": 0.07, "in all three dimensions": 1.12}}, "path": {"about": "Structures and energies here are r²SCAN's as relaxed, before the final single points, and energies count from form A. A letter stands for all of a form's copies by symmetry, and a hop may be taken either way. Up to five of the lowest forms are listed, with those on the path. Other atoms than those named may lie well off their sites.", "forms": {"A": {"r2SCAN_energy_eV": 0.0, "is": "Cu between the sites. Nearest to the guest are 4 O at 1.93 Å."}, "B": {"r2SCAN_energy_eV": 0.46, "is": "Cu 0.9 Å from a site of Ti, with a displaced Ti atom 2.8 Å from it. Nearest to the guest are 3 O at 1.88 to 1.89 Å."}}, "hops": [{"hop": 1, "between": ["A", "A"], "largest_moves": "Cu by 1.5 Å", "r2SCAN_energies_along_it_eV": [0.0, 0.03, 0.07, 0.03, 0.0], "is_the_highest": true}], "a_sequence_of_hops_that_repeats": [1], "at_the_highest_saddle": "Nearest to the guest are 2 O at 1.86 Å and 4 O at 2.23 Å."}, "r2SCAN_as_relaxed_by_sites_in_the_supercell_eV": {"72": 0.05, "270": 0.07, "72, for the larger cell's form and saddle": 0.05}, "structures": {"about": "The cells are the host's r²SCAN ones. The atoms are those within 4.5 Å of the guest, in Å from it, as r²SCAN relaxed them. The saddle needn't lie beside the lowest form.", "space_group": "P4_2/mnm (136)", "conventional_cell_ang": [[4.597, 0.0, 0.0], [0.0, 4.597, 0.0], [0.0, 0.0, 2.953]], "supercell_ang": [[13.791, 0.0, 0.0], [0.0, 13.791, 0.0], [0.0, 0.0, 14.767]], "lowest_form": ["Cu 0.00 0.00 0.00", "O -0.98 -1.48 -0.76", "O 0.98 1.48 -0.76", "O 1.48 -0.98 0.77", "O -1.48 0.98 0.77", "Ti 2.51 0.01 -0.76", "Ti -2.51 -0.01 -0.76", "Ti 0.01 -2.51 0.77", "Ti -0.01 2.51 0.78", "O -1.42 0.89 -2.19", "O 1.42 -0.89 -2.19", "O 0.89 1.42 2.21", "O -0.89 -1.42 2.21", "Ti 0.04 2.33 -2.20", "Ti -0.03 -2.33 -2.20", "Ti -2.32 0.03 2.21", "Ti 2.33 -0.03 2.21", "O -0.90 3.21 -0.74", "O 0.90 -3.21 -0.74", "O -3.21 -0.90 0.76", "O 3.21 0.90 0.76", "O -3.24 -0.89 -2.24", "O 3.24 0.88 -2.25", "O 0.90 1.40 -3.68", "O -0.90 -1.40 -3.69", "O 0.89 -3.24 2.26", "O -0.88 3.24 2.26", "O -1.40 0.90 3.70", "O 1.40 -0.90 3.70", "O -3.75 1.40 -0.74", "O 3.75 -1.40 -0.74", "O 1.40 3.75 0.75", "O -1.40 -3.75 0.75", "Ti -2.22 0.04 -3.67", "Ti 2.22 -0.04 -3.67", "Ti -0.03 -2.22 3.69", "Ti 0.04 2.22 3.69"], "highest_saddle": ["Cu 0.00 0.00 0.00", "O -1.03 -1.55 0.00", "O 1.03 1.55 0.00", "O 1.43 -0.89 -1.45", "O -1.43 0.89 -1.45", "O -1.43 0.89 1.45", "O 1.43 -0.89 1.45", "Ti 2.59 0.02 0.00", "Ti -2.59 -0.02 0.00", "Ti 0.04 2.44 1.49", "Ti -0.04 -2.44 -1.49", "Ti 0.04 2.44 -1.49", "Ti -0.04 -2.44 1.49", "O -0.91 3.20 0.00", "O 0.91 -3.20 0.00", "O -0.89 -1.40 -2.93", "O 0.89 1.40 -2.93", "O 0.89 1.40 2.93", "O -0.89 -1.40 2.93", "Ti -2.21 0.05 -2.92", "Ti 2.21 -0.05 -2.92", "Ti 2.21 -0.05 2.92", "Ti -2.21 0.04 2.92", "O -3.25 -0.89 -1.52", "O 3.25 0.89 -1.52", "O 3.25 0.89 1.52", "O -3.25 -0.89 1.52", "O -3.76 1.40 0.00", "O 3.76 -1.40 0.00", "O 1.40 3.75 -1.49", "O -1.40 -3.75 -1.49", "O 1.40 3.75 1.49", "O -1.39 -3.75 1.49", "O -0.90 3.21 -2.96", "O 0.90 -3.21 -2.96", "O -0.90 3.21 2.96", "O 0.90 -3.21 2.96"]}, "warnings_in_any_run_including_those_set_aside": {"cutoff_below_recommended": "The cutoff of 420 eV is below the recommended 500 eV.", "neb_end_point": "The last end point has a residual force of 0.0528 eV/Å, so the barrier from this end point is underestimated.", "lost_moment": "An atom or the cell lost its initial magnetic moment."}, "run_times": ["a first look at one charge, with several r²SCAN relaxations side by side, in our DFT code (73 atoms): 229 s on 16 vCPUs (AMD EPYC).", "a stretch of the search, which is many r²SCAN relaxations and elastic bands, in our DFT code, 3 runs (73 to 271 atoms): 1,947 to 6,912 s each on 16 vCPUs (AMD EPYC).", "r²SCAN single point, in our DFT code, 2 runs (73 atoms): 13 to 15 s each on 16 vCPUs (AMD EPYC).", "r²SCAN single point, at the higher cutoff and on the finer mesh, in our DFT code, 2 runs (271 atoms): 482 to 521 s each on 16 vCPUs (AMD EPYC).", "relaxations in r²SCAN and then in HSE06, in our DFT code (73 atoms): 65 s on 16 vCPUs (AMD EPYC).", "elastic bands in r²SCAN and then in HSE06, with their ends' relaxations, in our DFT code (73 atoms): 318 s on 16 vCPUs (AMD EPYC).", "HSE06 single point, in our DFT code (73 atoms): 36 s on 16 vCPUs (AMD EPYC).", "r²SCAN single points that test a closed shell against spin-polarised states, in our DFT code (271 atoms): 852 s on 16 vCPUs (AMD EPYC).", "r²SCAN and HSE06 single points that test a closed shell against spin-polarised states, in our DFT code, 2 runs (73 atoms): 246 to 275 s each on 16 vCPUs (AMD EPYC)."]}